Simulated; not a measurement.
{"formula": "LuZn", "space_group": "Pm-3m", "property": "orbital make-up of the electronic states", "method": {"name": "r²SCAN, with Löwdin's projections of the states", "program": "our DFT code", "known_error": "In our tests on 61 crystals, our DFT code and VASP agreed within 0.05 eV on a centre and 1 point on a share nine times in ten, but another choice of orbitals often changes a share by 10 to 60% of itself, and typically moves a centre by 0.1 eV, or by 0.3 for an early metal's d and 0.7 for a metal's p."}, "notes": ["Our DFT code projects the states on free atoms' orbitals, made orthogonal by Löwdin's method, and our own script averages over energy, so counts and shares are approximate.", "A shell's centre is the mean energy of the middle 80% of its filled states, over all its element's atoms, and its marks are the means around their 10% and 90% points. Its count includes its share of the bonds, so a formally empty shell has one too.", "In our tests against measurement (in arXiv:1505.05245 and arXiv:2007.11150), r²SCAN put the d states of Zn and Cd 1.6 to 3.2 eV too high.", "Energies are from the Fermi level, and states are counted down to −12 eV, or −17 for Lu 5d and Zn 3d. A shell may have gaps between its marks, so its centre is a mean and needn't be a level. Weight in a distant band can pull a mark far out, and the centre too.", "Densities of states are of both spins, and are converged to about 5%, except beside narrow peaks and in dips. Those at the Fermi level are averaged over about 0.1 eV, so beside a steep edge they take in its tail.", "The rest of the states lies in shells that aren't named, such as most elements' outer s, or in no orbital, as between the atoms. Most metals' empty p shells aren't projected on, so their neighbours' counts and shares take in part of that weight.", "The d shell of Lu is wide enough to take in part of the neighbours' states, so its weight in the filled states and at the Fermi level can be too high.", "r²SCAN puts Lu's filled 4f levels too high, so their centre is too shallow.", "These states are calculated without spin–orbit coupling, which would split Lu 4f."], "structure": {"cell": {"a": 3.46}, "sites": [["Lu", "1a", 0, 0, 0], ["Zn", "1b", 0.5, 0.5, 0.5]], "relaxed_in": "r²SCAN", "starting_structure": "a measured one from the Crystallography Open Database"}, "values": {"filled_shells": {"Lu 5d": {"electrons_per_atom": 2.6, "centre_eV": -2.1, "lower_mark_eV": -5.4, "upper_mark_eV": -0.3}, "Lu 4f": {"electrons_per_atom": 14.0, "centre_eV": -5.19, "lower_mark_eV": -5.2, "upper_mark_eV": -5.1}, "Zn 3d": {"electrons_per_atom": 9.9, "centre_eV": -7.33, "lower_mark_eV": -7.5, "upper_mark_eV": -7.2}}, "states_at_the_fermi_level_per_eV_per_atom": 0.63, "mean_states_per_eV_per_atom_in_ranges_from_the_fermi_level": {"−1.5 to 0 eV": 0.55, "−0.3 to 0 eV": 0.61, "0 to 0.3 eV": 0.71, "0 to 1.5 eV": 0.53}, "shares_at_the_fermi_level_percent": {"Lu 5d": 78, "Zn 3d": 1, "the rest": 21}, "states_at_the_fermi_level_per_eV_per_atom_of_its_element": {"Lu 5d": 0.98, "Lu 4f": 0.001, "Zn 3d": 0.019}}, "ground_state": {"method": "r²SCAN", "program": "our DFT code", "energy_above_hull_meV_per_atom": 0, "magnetic_order": "none"}, "notes_on_the_results": {"notes": ["Within 1.5 eV of the Fermi level the density of states, per eV and atom and averaged over about 0.1 eV, is highest (0.88) at the upper end of that range. Within 1.5 eV of the Fermi level it is lowest (0.21) at +1.05 eV."]}, "run_times": {"this_property": ["Our DFT code, r²SCAN single point with density of states (2 atoms, 10×10×10 k-mesh, 19×19×19 k-mesh for the density of states): 6 s on 4 vCPUs (AMD EPYC)."]}}